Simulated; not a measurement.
{"formula": "Ti3FeRu4", "space_group": "P4/mmm", "property": "Mössbauer parameters", "of": {"nucleus": "99Ru"}, "method": {"name": "r²SCAN", "program": "dft", "known_error": "In our tests its isomer shifts missed 11 measured ones by 0.06 mm/s on average, of a range of 1.9."}, "notes": ["The parameters are for atoms at rest. Velocities are for the γ ray of 89.4 keV. The coupling is eQVzz, for the excited level's tabulated quadrupole moment Q of +231 mb (Stone, IAEA, INDC(NDS)-0833, 2021). A site's number counts its element's sites in the structure's order.", "The hyperfine field rests on the calculated magnetic order, leaves out its orbital and dipolar parts, which can be as large, and isn't given as a value. In our tests on two oxides, with parallel spins, it was 0.9 and 2.9 times the measured one.", "The isomer shift is against Ru metal, from the density at the nucleus by a straight line that is fitted to the measured shifts of 11 sites. Four of those are complex ions, which we calculated in salts of our own choice. We haven't compared this nucleus's calculated couplings with measured ones.", "The gradients are those of the magnetic state, whose order, uneven filling of the orbitals or slight distortion can give a site a gradient or an asymmetry that the structure's symmetry forbids.", "The remaining notes are on the crystal's structure and ground state.", "r²SCAN puts the magnetic metals Cr, Fe and Co too low in energy beside many of their compounds, so one that has been made can seem unstable, most of all where that element is among its competing phases.", "r²SCAN can give a metal moments that are too large, or that the real one lacks, and can choose the wrong order."], "caution": "The crystal's structure or ground state is in some doubt; see the notes after the results.", "values": {"sites": {"Ru1": {"isomer_shift_mm_per_s": 0.03, "quadrupole_coupling_mm_per_s": 0.02, "Vzz_1e21_V_per_m2": 0.32, "asymmetry": 0, "Vzz_axis": "along c", "contact_hyperfine_field_T": null}, "Ru2": {"isomer_shift_mm_per_s": -0.11, "quadrupole_coupling_mm_per_s": -0.12, "Vzz_1e21_V_per_m2": -1.5, "asymmetry": 0, "Vzz_axis": "along c", "contact_hyperfine_field_T": null}}, "mean_isomer_shift_mm_per_s": -0.04}, "structure": {"cell": {"a": 3.059, "c": 12.085}, "sites": [["Ti", "1a", 0, 0, 0], ["Ti", "2g", 0, 0, 0.2562], ["Fe", "1b", 0, 0, 0.5], ["Ru", "2h", 0.5, 0.5, 0.1261], ["Ru", "2h", 0.5, 0.5, 0.3781]], "relaxed_in": "r²SCAN", "starting_structure": "a calculated one from the Alexandria database"}, "ground_state": {"method": "r²SCAN", "program": "dft", "energy_above_hull_meV_per_atom": 12, "magnetic_order": "ferromagnetic", "kind_of_order_is_decided_in_this_method": false}, "notes_on_the_results": {"notes": ["At Ru1 the calculation gives a contact hyperfine field of zero.", "At Ru2 the calculation gives a contact hyperfine field of −34.1 T, counted as positive along the crystal's net spin moment.", "By Löwdin's projections, Ru1's d orbitals hold 7.43 electrons, and dxy + dx²−y² − (dxz + dyz)/2 − dz² is +0.01, with z along the axis of Vzz; Ru2's d orbitals hold 7.49 electrons, and dxy + dx²−y² − (dxz + dyz)/2 − dz² is −0.02, with z along the axis of Vzz. These counts move charge from anions to cations, so they compare only between sites with like neighbours, and to about 0.03 electron. A positive imbalance makes Vzz more positive, but uneven p orbitals, which aren't counted, often outweigh it.", "The remaining notes are on the crystal's structure and ground state.", "The magnetic order is undecided, since the lowest states are too close to rank with confidence."]}, "run_times": {"this_property": ["r²SCAN single point with electric field gradients, 2 runs (8 atoms, spin-polarised): 35 s (1,734 k-points) and 49 s (3,528 k-points) on 16 vCPUs (AMD EPYC).", "r²SCAN single point (8 atoms, 784 k-points, spin-polarised): 89 s on 4 vCPUs (AMD EPYC).", "Together these used 28 vCPU-minutes."]}}